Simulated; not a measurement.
{"formula": "Mg3ZnTe4", "space_group": "P-43m", "property": "surface energy and band edges", "of": {"face": "(1 0 0)", "termination": "half a plane of Mg, with 2 Te at 1.64 Å beneath it as cut"}, "method": {"name": "r²SCAN+rVV10 on a slab, with HSE06 for the band edges that are marked so", "program": "dft", "known_error": "In our tests on ten faces, ionisation energies were on average 0.4 eV off in HSE06 and 0.8 in r²SCAN, and up to 1.1 and 1.7 too low (MgO), and seven faces' affinities 0.3 and 0.4 eV off on average, and up to 0.9 and 1.2; the surface energy is untested."}, "notes": ["The band edges are the crystal's own, and leave out the face's states in the gap.", "The cut leaves half of one plane on each side, and a face that ends in a whole plane can have very different values.", "The cut breaks 9.9 Mg–Te (2.78 Å) bonds per nm², for the two new faces together.", "The slab is bare and stoichiometric. A learned potential (PET-OMat) chose its cut and starting positions, from which r²SCAN+rVV10 relaxed it, with its middle held. A reconstruction may have been missed.", "The remaining notes are on the crystal's structure and ground state.", "The gap in r²SCAN+rVV10 is typically 20 to 30% too narrow, by our tests.", "With spin–orbit coupling a gap in r²SCAN+rVV10 is usually too narrow, so it needn't be nearer the real one than the gap without."], "caution": "Some of these results are doubtful; see the notes after them.", "structure": {"cell": {"a": 6.352}, "sites": [["Mg", "3c", 0, 0.5, 0.5], ["Zn", "1a", 0, 0, 0], ["Te", "4e", 0.2421, 0.2421, 0.2421]], "relaxed_in": "r²SCAN+rVV10", "starting_structure": "a calculated one from the Alexandria database", "slab": {"atoms": 24, "thickness_A": 19.1, "surface_cell": {"a": 6.35, "b": 6.35, "gamma": 90.0}}}, "values": {"surface_energy_J_per_m2": 0.63, "ionisation_energy_eV": 6.97, "electron_affinity_eV": 4.57, "ionisation_energy_hse06_eV": 7.21, "electron_affinity_hse06_eV": 4.39, "gap_at_face_eV": 1.57, "filled_surface_states_above_valence_top_eV": 0.83, "tensile_surface_stress_averaged_over_directions_N_per_m": -0.4, "outer_atoms_move_out_from_slab_middle_A": {"Mg": -2.54}}, "ground_state": {"method": "r²SCAN+rVV10", "program": "dft", "energy_above_hull_meV_per_atom": 15, "magnetic_order": "none"}, "notes_on_the_results": {"notes": ["Relaxing moves Mg atoms by up to 2.5 Å, so the values are of a face that has rearranged, and may no longer end as it was cut.", "The values leave out spin–orbit coupling, which takes the crystal's gap from 2.41 to 2.15 eV, and can move both band edges."]}, "run_times": {"this_property": ["The learned potential PET-OMat, first guess at the structure, which DFT may not use (8 atoms): 7 s on 4 vCPUs (Intel Xeon).", "The learned potential PET-OMat, screening and relaxations of candidate slabs, 3 runs (at most 128 atoms): from 99 s (1 face) to 6.4 min (9 faces) on 16 vCPUs (AMD EPYC), summing to 11 min.", "r²SCAN+rVV10 single point, 10 runs: from 6 s (8 atoms, 4×4×4 k-mesh) to 2.1 min (24 atoms, 12 k-points, cell with vacuum) on 4 vCPUs, summing to 7.7 min.", "r²SCAN+rVV10 single point, 10 runs: from 13 s (24 atoms, 16 k-points, cell with vacuum) to 2.6 min (48 atoms, 36 k-points, cell with vacuum) on 16 vCPUs, summing to 9.4 min.", "r²SCAN+rVV10 relaxation in a fixed cell (24 atoms, 6 k-points, cell with vacuum, 4 steps): 80 s on 4 vCPUs (Intel Xeon 6975P-C).", "r²SCAN+rVV10 relaxation in a fixed cell, 7 runs (cell with vacuum): from 7 s (16 atoms, 9 k-points, 4 steps) to 3.7 min (96 atoms, 4 k-points, 6 steps) on 16 vCPUs (AMD EPYC), summing to 8.4 min.", "r²SCAN+rVV10 single point with band energies, 4 runs (cell with vacuum): from 20 s (24 atoms, 16 k-points, bands at 11 k-points) to 4.9 min (96 atoms, 4 k-points, bands at 12 k-points) on 16 vCPUs (AMD EPYC), summing to 8.8 min.", "r²SCAN+rVV10 single point with band energies (8 atoms, 32 k-points, bands at 1 k-point): 5 s on 4 vCPUs (AMD EPYC 9R45).", "HSE06 single point (8 atoms, 32 k-points): 9 s on 16 vCPUs (Intel Xeon).", "HSE06 single point, 3 runs (cell with vacuum): from 2.1 min (16 atoms, 4 k-points) to 8.2 min (24 atoms, 4 k-points) on 16 vCPUs (AMD EPYC), summing to 15 min.", "HSE06 single point (64 atoms, 1 k-point, cell with vacuum): 7.6 min on 32 vCPUs (AMD EPYC).", "Together these used 19 vCPU-hours.", "These runs were for 4 cuts of its faces together."]}}